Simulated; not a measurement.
{"material": "PtSeTe on PdSe₂", "family": "stacked monolayers of transition-metal dichalcogenides", "design": {"first": "PdSe2", "second": "PtSeTe"}, "what": "The band offsets of one monolayer on another. The barrier for an electron is the second sheet's conduction edge less the first's, and for a hole the first's valence edge less the second's. Where a sheet's two faces are of different elements, the one named last faces the other sheet. A polar sheet's free structure may be given either way up. No sheet's stability was tested. Structures are Cartesian, in Å.", "method": "The programs are VASP 6.6.1 (our patched build r9) and our DFT code, both without spin polarisation. Each free sheet is relaxed in r²SCAN+rVV10 in VASP, within its structure type, after a rough relaxation in PBEsol. Its band edges against the vacuum are from HSE06 in VASP, plus a shift by spin–orbit coupling. Its r²SCAN edges, which are given for comparison, are also VASP's, without the coupling. For PdSe₂, the spin–orbit shift is from r²SCAN in VASP. For PtSeTe, the spin–orbit shift is from r²SCAN in VASP. The rise in the vacuum level across PtSeTe is from HSE06 in VASP, without the coupling. A slightly strained common cell gives the spacing, the binding and the dipole that joining makes, which is added to the offsets. The stack is relaxed in r²SCAN+rVV10 in VASP, with no dipole correction, and then in our DFT code, with a dipole correction, to forces of 0.03 eV/Å. Its binding and dipole are from single points in r²SCAN+rVV10 in our DFT code, with a dipole correction and without spin–orbit coupling. The common cell stands for a twisted or incommensurate stack, on which the spacing and binding depend. The sheets' mixing of states and screening of each other are left out, as are excitons, and an alloy is one ordered cell. The check against measurements used only VASP, with spin–orbit shifts from r²SCAN, so the steps in our DFT code are untested against measurement.", "check_against_measurements": {"summary": "Five measured barriers for electrons, all between dichalcogenides of Mo, W or Pt, were missed by 0.07 eV on average, and the difference between two that share a sheet by 0.13 eV, against 0.29 for predicting no change. Three are differences of excitons' energies that neglect their binding, so are probably too small (Baranowski 2017, Catanzaro 2023, Zhao 2024), one is converted from a valence offset (Li 2021, with Goryca 2019's gaps), and the only one from tunnelling spectra was missed by 0.26 eV (Zhang 2025). No polar sheet, no sheet of Zr, Hf or Pd, and no gap or binding energy was checked.", "properties": {"barrier for electrons": {"bar": "missed, with only five measured junctions and four independent changes, where it asks for six of each (their error in a change was 0.13 eV, against 0.29 for predicting none)", "least_change_taken_as_resolved": "0.3 eV"}}, "failed": {"barrier for holes": "an error in a change of 1.12 eV, against a bar of 0.35 and 1.07 for predicting no change, mostly through three doubtful measurements among nine"}}, "caution": "Some of these results are doubtful; see the notes after them.", "first": {"name": "PdSe2", "formula": "PdSe2", "structure_type": "pentagons, like PdSe₂", "edges_against_the_facing_vacuum_eV": {"r2SCAN": {"valence": -5.602, "conduction": -3.962}, "HSE06": {"valence": -6.01, "conduction": -3.734}, "HSE06_with_spin_orbit_shift": {"valence": -6.001, "conduction": -3.749}}, "edges_in_this_cell's_zone": ["0.42 Å⁻¹ from Γ", "0.58 Å⁻¹ from Γ"], "gap_eV": 2.252, "least_direct_gap_eV": 2.351, "vacuum_rise_from_far_to_facing_side_eV": 0.0, "before_relaxing": {"symbols": ["Pd", "Pd", "Se", "Se", "Se", "Se"], "cell": [[5.7498, 0.0, 0.0], [0.0, 5.8793, 0.0], [0.0, 0.0, 15.3986]], "positions": [[0.0, 0.0, 7.6993], [2.8749, 2.93965, 7.6993], [2.242422, -0.67612, 7.0], [-2.242422, 0.67612, 8.3986], [0.632478, 2.26353, 7.0], [-0.632478, -2.26353, 8.3986]]}, "relaxed": {"symbols": ["Pd", "Pd", "Se", "Se", "Se", "Se"], "cell": [[5.646176, 0.0, 0.0], [0.0, 5.847984, 0.0], [0.0, 0.0, 15.520992]], "positions": [[0.0, 0.0, 7.760496], [2.823088, 2.923992, 7.760496], [2.21653, 5.15414, 7.0], [3.429645, 0.693845, 8.520992], [0.606557, 2.230148, 7.0], [5.039618, 3.617837, 8.520992]]}}, "second": {"name": "PtSeTe", "formula": "PtTeSe", "structure_type": "octahedra, like CdI₂", "edges_against_the_facing_vacuum_eV": {"r2SCAN": {"valence": -4.976, "conduction": -3.849}, "HSE06": {"valence": -5.115, "conduction": -3.682}, "HSE06_with_spin_orbit_shift": {"valence": -4.844, "conduction": -3.713}}, "edges_in_this_cell's_zone": ["Γ", "0.82 Å⁻¹ from Γ"], "gap_eV": 1.131, "least_direct_gap_eV": 1.656, "vacuum_rise_from_far_to_facing_side_eV": -0.883, "before_relaxing": {"symbols": ["Se", "Pt", "Te"], "cell": [[3.6608, 0.0, 0.0], [-1.8304, 3.170346, 0.0], [0.0, 0.0, 17.188142]], "positions": [[-0.0, 2.113564, 7.0], [0.0, 0.0, 8.444454], [1.8304, 1.056782, 10.188142]]}, "relaxed": {"symbols": ["Se", "Pt", "Te"], "cell": [[3.832608, 0.0, 0.0], [-1.916304, 3.319136, 0.0], [0.0, 0.0, 16.727501]], "positions": [[-0.0, 2.212757, 7.0], [-0.0, 0.0, 8.309944], [1.916304, 1.106379, 9.727501]]}}, "alignment": "type I, with both carriers lowest in PtSeTe", "barriers_from_first_into_second_eV": {"electron": -0.128, "hole": -0.993}, "stack": {"principal_strains": [[-0.0084, -0.0101], [0.0104, 0.0087]], "spacing_A": 3.256, "rigid_binding_meV_per_A2": 17.47, "rise_of_second_sheet_by_the_dipole_eV": -0.164, "before_relaxing": {"symbols": ["Pd", "Pd", "Se", "Se", "Se", "Se", "Pd", "Pd", "Se", "Se", "Se", "Se", "Pd", "Pd", "Se", "Se", "Se", "Se", "Pd", "Pd", "Se", "Se", "Se", "Se", "Pd", "Pd", "Se", "Se", "Se", "Se", "Pd", "Pd", "Se", "Se", "Se", "Se", "Se", "Pt", "Te", "Se", "Pt", "Te", "Se", "Pt", "Te", "Se", "Pt", "Te", "Se", "Pt", "Te", "Se", "Pt", "Te", "Se", "Pt", "Te", "Se", "Pt", "Te", "Se", "Pt", "Te", "Se", "Pt", "Te", "Se", "Pt", "Te", "Se", "Pt", "Te", "Se", "Pt", "Te", "Se", "Pt", "Te", "Se", "Pt", "Te"], "cell": [[11.597319, 0.0, 0.0], [-5.79866, 16.76798, 0.0], [0.0, 0.0, 21.677493]], "positions": [[0.0, 11.178654, 7.760496], [2.89933, 8.38399, 7.760496], [5.110668, 8.984441, 7.0], [0.687993, 7.78354, 8.520992], [2.211338, 10.578204, 7.0], [3.587323, 6.189778, 8.520992], [5.79866, 11.178654, 7.760496], [-2.89933, 8.38399, 7.760496], [-0.687992, 8.984441, 7.0], [6.486652, 7.78354, 8.520992], [-3.587322, 10.578204, 7.0], [9.385982, 6.189778, 8.520992], [0.0, 5.589327, 7.760496], [2.89933, 2.794663, 7.760496], [5.110668, 3.395114, 7.0], [0.687993, 2.194214, 8.520992], [2.211338, 4.988877, 7.0], [3.587323, 0.600451, 8.520992], [5.79866, 5.589327, 7.760496], [8.697989, 2.794663, 7.760496], [-0.687992, 3.395114, 7.0], [6.486652, 2.194214, 8.520992], [8.009998, 4.988877, 7.0], [9.385982, 0.600451, 8.520992], [0.0, 0.0, 7.760496], [-2.89933, 13.973317, 7.760496], [-0.687992, 14.573768, 7.0], [6.486652, 13.372867, 8.520992], [-3.587322, 16.16753, 7.0], [-2.211337, 11.779104, 8.520992], [5.79866, 0.0, 7.760496], [2.89933, 13.973317, 7.760496], [5.110668, 14.573768, 7.0], [0.687993, 13.372867, 8.520992], [2.211338, 16.16753, 7.0], [3.587323, 11.779104, 8.520992], [4.175773, 11.348654, 14.677493], [4.175773, 13.584384, 13.367549], [2.242887, 12.466519, 11.949992], [6.10866, 7.995058, 14.677493], [6.10866, 10.230788, 13.367549], [4.175773, 9.112922, 11.949992], [8.041546, 4.641462, 14.677493], [8.041546, 6.877192, 13.367549], [6.10866, 5.759326, 11.949992], [9.974433, 1.287866, 14.677493], [9.974433, 3.523596, 13.367549], [8.041546, 2.40573, 11.949992], [0.31, 11.348654, 14.677493], [0.31, 13.584384, 13.367549], [-1.622887, 12.466519, 11.949992], [2.242887, 7.995058, 14.677493], [2.242887, 10.230788, 13.367549], [0.31, 9.112922, 11.949992], [4.175773, 4.641462, 14.677493], [4.175773, 6.877192, 13.367549], [2.242887, 5.759326, 11.949992], [6.10866, 1.287866, 14.677493], [6.10866, 3.523596, 13.367549], [4.175773, 2.40573, 11.949992], [2.242887, 14.70225, 14.677493], [8.041546, 0.17, 13.367549], [0.31, 15.820115, 11.949992], [-3.555773, 11.348654, 14.677493], [-3.555773, 13.584384, 13.367549], [6.10866, 12.466519, 11.949992], [-1.622887, 7.995058, 14.677493], [-1.622887, 10.230788, 13.367549], [8.041546, 9.112922, 11.949992], [0.31, 4.641462, 14.677493], [0.31, 6.877192, 13.367549], [-1.622887, 5.759326, 11.949992], [2.242887, 1.287866, 14.677493], [2.242887, 3.523596, 13.367549], [0.31, 2.40573, 11.949992], [-1.622887, 14.70225, 14.677493], [4.175773, 0.17, 13.367549], [-3.555773, 15.820115, 11.949992], [6.10866, 14.70225, 14.677493], [0.31, 0.17, 13.367549], [4.175773, 15.820115, 11.949992]]}, "relaxed": {"symbols": ["Pd", "Pd", "Se", "Se", "Se", "Se", "Pd", "Pd", "Se", "Se", "Se", "Se", "Pd", "Pd", "Se", "Se", "Se", "Se", "Pd", "Pd", "Se", "Se", "Se", "Se", "Pd", "Pd", "Se", "Se", "Se", "Se", "Pd", "Pd", "Se", "Se", "Se", "Se", "Se", "Pt", "Te", "Se", "Pt", "Te", "Se", "Pt", "Te", "Se", "Pt", "Te", "Se", "Pt", "Te", "Se", "Pt", "Te", "Se", "Pt", "Te", "Se", "Pt", "Te", "Se", "Pt", "Te", "Se", "Pt", "Te", "Se", "Pt", "Te", "Se", "Pt", "Te", "Se", "Pt", "Te", "Se", "Pt", "Te", "Se", "Pt", "Te"], "cell": [[11.597319, 0.0, 0.0], [-5.79866, 16.76798, 0.0], [0.0, 0.0, 21.790228]], "positions": [[0.039453, 11.102798, 8.377452], [2.948074, 8.264175, 8.136964], [5.119668, 8.941074, 7.280465], [0.733161, 7.544925, 8.835612], [2.230732, 10.511218, 7.542487], [3.664794, 5.973008, 8.591471], [5.865184, 11.106753, 8.101001], [-2.849318, 8.276421, 8.037969], [-0.607194, 8.944207, 7.432744], [6.517796, 7.618535, 8.684539], [-3.512034, 10.509876, 7.290243], [9.384213, 5.969419, 8.549576], [0.046277, 5.468626, 7.773515], [2.954827, 2.74621, 7.70506], [5.178059, 3.276867, 6.893233], [0.716215, 2.209343, 8.432285], [2.272578, 4.962852, 6.934714], [3.5962, 0.608175, 8.686713], [5.858593, 5.481598, 7.708121], [8.748747, 2.762422, 7.679509], [-0.644243, 3.318822, 6.812056], [6.535317, 2.247196, 8.567886], [8.062201, 4.963259, 6.827491], [9.455318, 0.639525, 8.626905], [-5.746908, 16.706751, 7.871937], [-2.846607, 13.900486, 8.136455], [-0.603252, 14.452896, 7.409578], [6.503723, 13.367234, 8.799411], [-3.508025, 16.044279, 7.185108], [-2.252582, 11.667857, 8.98465], [5.84172, -0.047769, 8.058864], [2.953954, 13.909751, 8.189478], [5.113205, 14.478678, 7.205702], [0.740718, 13.354512, 9.068697], [2.229485, 16.052179, 7.283868], [3.703209, 11.714377, 8.97724], [4.146995, 11.382732, 14.714832], [4.144312, 13.642231, 13.433756], [2.184029, 12.54151, 12.07366], [6.061362, 8.004215, 14.646139], [6.06886, 10.265987, 13.407829], [4.130691, 9.18173, 11.966025], [7.986937, 4.699307, 14.628546], [8.002377, 6.935987, 13.346966], [6.081559, 5.810091, 11.921047], [9.931026, 1.355244, 14.655781], [9.939938, 3.586175, 13.367639], [8.026617, 2.461384, 11.942624], [0.279818, 11.411025, 14.728833], [0.278885, 13.674303, 13.459932], [-1.638364, 12.563219, 12.079539], [2.238931, 8.042401, 14.667336], [2.210051, 10.288033, 13.410872], [0.261633, 9.210339, 12.015071], [4.14894, 4.694553, 14.609071], [4.138884, 6.927968, 13.325106], [2.164893, 5.832603, 11.960796], [6.067986, 1.35763, 14.618271], [6.073938, 3.578942, 13.315109], [4.130441, 2.467284, 11.916638], [2.228159, 14.807536, 14.707431], [8.011902, 0.232391, 13.352944], [0.276892, 15.864565, 11.97175], [-3.611135, 11.398625, 14.720304], [-3.600445, 13.653242, 13.432939], [6.075652, 12.496569, 12.064458], [-1.68406, 8.056336, 14.679899], [-1.664845, 10.303285, 13.421822], [8.018197, 9.192023, 11.983989], [0.283364, 4.700637, 14.658236], [0.274868, 6.953727, 13.399895], [-1.628541, 5.838014, 11.991889], [2.214641, 1.359938, 14.639835], [2.203773, 3.583823, 13.341572], [0.262643, 2.449344, 11.985868], [-1.676499, 14.821332, 14.700786], [4.133145, 0.238187, 13.336694], [-3.609725, 15.851201, 11.976638], [6.068588, 14.774965, 14.70744], [0.270447, 0.222676, 13.382758], [4.1494, 15.839403, 11.990272]]}}, "notes_on_the_results": {"warnings": ["One barrier is too near zero for this method to settle the type of alignment.", "In this cell PdSe₂ ripples by 0.7 Å from crest to trough, in r²SCAN+rVV10. The spacing is between the faces' mean heights, and the binding is against the sheets held in that shape. The cell compresses that sheet, which probably enlarges the ripple."]}, "run_times": ["relaxation in r²SCAN+rVV10, in our DFT code (81 atoms): 196 s on 16 vCPUs (AMD EPYC).", "single point in r²SCAN+rVV10, in our DFT code, 3 runs (36 to 81 atoms): 66 to 97 s each on 16 vCPUs (AMD EPYC, Intel Xeon)."]}